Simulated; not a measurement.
{"formula": "BiTaO4", "space_group": "I4_1/a", "property": "electronic permittivity and Born charges", "method": {"name": "HSE06 perturbation theory, with the ions held, on the structure from r²SCAN", "program": "dft", "known_error": "In our tests of HSE06 on 19 crystals without moments, the electronic permittivity was typically 2% from the measured one, and at worst 35% too low."}, "notes": ["The indices and the reflectance, at normal incidence, hold well below the gap and above the vibrations, and the polarisability is by Clausius and Mossotti's relation. A single permittivity is a mean over directions, and the single index and the reflectance follow from the mean electronic permittivity. The principal indices are listed lowest first, and the birefringence is their spread.", "Tensors have x along a and y in the plane of a and b, and a Born tensor is that of the atom at its site's listed position, with a row for each direction of the field.", "The structure's stability wasn't tested in HSE06.", "The values leave out spin–orbit coupling.", "The remaining notes are on the crystal's structure and ground state.", "With spin–orbit coupling a gap in r²SCAN is usually too narrow, so it needn't be nearer the real one than the gap without."], "caution": "The crystal's structure or ground state is in some doubt; see the notes after the results.", "structure": {"origin_choice": 2, "cell": {"a": 5.324, "c": 11.322}, "sites": [["Bi", "4a", 0, 0.25, 0.125], ["Ta", "4b", 0, 0.25, 0.625], ["O", "16f", 0.1718, 0.0073, 0.7137]], "relaxed_in": "r²SCAN", "starting_structure": "a calculated one from the Alexandria database"}, "values": {"electronic_permittivity": 5.16, "refractive_index": 2.27, "principal_refractive_indices": [2.219, 2.299, 2.299], "birefringence": 0.08, "reflectance_below_the_gap": 0.151, "electronic_polarisability_Å3_per_formula_unit": 11.1, "electronic_permittivity_tensor": [[5.28, 0, 0], [0, 5.28, 0], [0, 0, 4.92]], "born_charges_e": [{"site": "Bi", "mean": 5.43, "tensor": [[5.4, -0.19, 0], [0.19, 5.4, 0], [0, 0, 5.5]]}, {"site": "Ta", "mean": 5.68, "tensor": [[6.0, 0.22, 0], [-0.22, 6.0, 0], [0, 0, 5.03]]}, {"site": "O", "mean": -2.78, "tensor": [[-2.6, 1.13, -0.14], [1.14, -3.1, 1.05], [-0.13, 0.94, -2.63]]}]}, "ground_state": {"method": "r²SCAN", "program": "dft", "energy_above_hull_meV_per_atom": 66, "magnetic_order": "none"}, "notes_on_the_results": {"notes": ["The remaining notes are on the crystal's structure and ground state.", "The crystal lies 66 meV per atom above another structure of this formula, a measured one (COD 1532721) in space group Pnna.", "Without spin–orbit coupling, a wide gap in r²SCAN of an oxide of Bi is typically within about 10% of the measured edge of absorption."]}, "run_times": {"this_property": ["HSE06 single point (12 atoms, 16 k-points): 10 s on 16 vCPUs (Intel Xeon).", "HSE06 DFPT permittivity and Born charges with their ground state (12 atoms, 16 k-points, further k-points of its own for the field's response): 60 s on 16 vCPUs (Intel Xeon).", "Together these used 19 vCPU-minutes."]}}